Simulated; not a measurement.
{"formula": "Rb3AuClF", "space_group": "P2_1/m", "property": "relaxed structure and formation energy", "method": {"name": "r²SCAN+rVV10", "program": "our DFT code"}, "notes": ["A learned potential took the relaxation's first steps, and DFT finished it. No distortion of lower symmetry was looked for, except any that an order of spins or orbitals brings, so the crystal may be unstable against one.", "The values with spin–orbit coupling rest on a further run, with no atom moved. All the others leave it out. In our tests on six compounds, our DFT code and VASP differed by 0.01 eV per atom on average in the coupling's effect on the formation energy.", "The hull is built from a list of measured and predicted phases of these elements, in the same method. Most of those were relaxed by a learned potential and then loosely by DFT, which in a few left the potential's cell as it was.", "In our tests the cohesive energies of 22 transition metals missed by 0.4 eV per atom on average, and a compound carries its elements' errors in proportion.", "A label such as Rb1 counts that element's sites, in the structure's order.", "The formation energy is relative to bcc Rb, fcc Au, Cl₂ molecules and F₂ molecules.", "Our list of phases has no other structure of this formula, so none was compared.", "In our tests on compounds of Rh, Ir, Pd, Pt or Au with oxygen or a halogen, the gap in r²SCAN+rVV10 was typically 30 to 50% narrower than HSE06's, which may itself be too wide."], "structure": {"cell": {"a": 7.799, "b": 4.619, "c": 11.014, "beta": 102.8}, "sites": [["Rb", "2e", 0.0459, 0.25, 0.1744], ["Rb", "2e", 0.1968, 0.25, 0.5345], ["Rb", "2e", 0.5632, 0.25, 0.1872], ["Au", "2e", 0.6507, 0.25, 0.6607], ["Cl", "2e", 0.2397, 0.25, 0.9392], ["F", "2e", 0.8779, 0.25, 0.3606]], "relaxed_in": "r²SCAN+rVV10", "before_relaxation": {"source": "a calculated one from the Alexandria database", "space_group": "P2_1/m", "cell": {"a": 8.052, "b": 4.686, "c": 11.558, "beta": 102.49}, "sites": [["Rb", "2e", 0.04, 0.25, 0.1739], ["Rb", "2e", 0.2001, 0.25, 0.5298], ["Rb", "2e", 0.568, 0.25, 0.1804], ["Au", "2e", 0.6499, 0.25, 0.673], ["Cl", "2e", 0.2379, 0.25, 0.9458], ["F", "2e", 0.8767, 0.25, 0.361]]}}, "values": {"formation_energy_eV_per_atom": -1.756, "energy_above_hull_meV_per_atom": 63, "cohesive_energy_eV_per_atom": 3.17, "band_gap_eV": 3.47, "gap_is_direct": false, "least_direct_gap_eV": 3.59, "density_g_per_cm3": 4.36, "volume_Å3_per_atom": 32.24, "magnetic_order": "none", "formation_energy_with_spin_orbit_eV_per_atom": -1.734, "band_gap_with_spin_orbit_eV": 3.41, "least_direct_gap_with_spin_orbit_eV": 3.47, "dimensions_of_bonding": 3, "is_polar": false, "nearest_neighbours_Å": {"Rb–F": 2.67, "Rb–Cl": 3.25, "Rb–Au": 3.49}, "neighbours": {"Rb1": "1 F at 2.67 Å, 3 Cl (2 at 3.26 and 1 at 3.28 Å) and 2 Au at 3.51 Å [RbFCl₃, with angles of 83, 90, 95 and 178°]", "Rb2": "3 F (2 at 2.70 and 1 at 2.78 Å) and 3 Au (1 at 3.50 and 2 at 3.54 Å)", "Rb3": "1 F at 2.76 Å, 3 Cl (2 at 3.25 and 1 at 3.28 Å) and 2 Au at 3.49 Å [RbFCl₃, all to one side, with angles of 82, 90 and 168°]", "Au": "7 Rb at 3.49 to 3.54 Å", "Cl": "6 Rb (2 at 3.25, 2 at 3.26 and 2 at 3.28 Å) [ClRb₆ trigonal prism]", "F": "5 Rb at 2.67 to 2.78 Å [FRb₅ trigonal bipyramid]"}, "shortest_distances_of_other_pairs_Å": {"Rb–Rb": 3.78}, "lowest_mixture_of_other_formulas": [{"formula": "RbAu", "space_group": "Cmcm", "share_of_atoms": 0.333, "formation_energy_eV_per_atom": -0.26, "structure_is_from": "Alexandria"}, {"formula": "RbCl", "space_group": "Pm-3m", "share_of_atoms": 0.333, "formation_energy_eV_per_atom": -2.282, "structure_is_from": "the Materials Project"}, {"formula": "RbF", "space_group": "Fm-3m", "share_of_atoms": 0.333, "formation_energy_eV_per_atom": -2.916, "structure_is_from": "the Materials Project"}], "energy_above_that_mixture_meV_per_atom": 63}, "notes_on_the_results": {"notes": ["The RbAu in the mixture lies 20 meV per atom below a measured form, which is in space group Pm-3m (COD 1517938).", "The RbCl in the mixture lies 5 meV per atom below its usual form, which is in space group Fm-3m (COD 9009736).", "No moments survive from a start with parallel spins.", "The band gap is indirect, from a point near k = (0.12, 0.37, −0.5) to a point near k = (0.45, 0, −0.37). The least direct gap lies at a point near k = (0.46, 0.47, 0.06). Here k is in the reciprocal axes of the conventional cell."], "on_the_method": {"known_error": "On compounds with a large volume per atom in our tests, it missed measured formation enthalpies by 0.06 eV per atom and volumes by 1.7% on average. Its competing phases and elements may have used any of our builds. Put on one zero, their energies agreed within 0.13 meV per atom in nine of ten, but about one magnetic run in fifty ended in another state."}}, "run_times": {"relaxation_and_ground_state": ["The learned potential PET-MAD, first guess at the structure, which DFT may not use (12 atoms): 9 s on 4 vCPUs (AMD EPYC).", "Our DFT code, r²SCAN+rVV10 single point, 2 runs (12 atoms): 12 s (18 k-points) and 23 s (24 k-points, spin-polarised) on 4 vCPUs (Intel Xeon).", "Our DFT code, r²SCAN+rVV10 single point (12 atoms, 96 k-points): 11 s on 16 vCPUs (Intel Xeon).", "Our DFT code, r²SCAN+rVV10 relaxation (12 atoms, 24 k-points, 7 steps): 12 s on 16 vCPUs (Intel Xeon).", "Our DFT code, r²SCAN+rVV10 single point with band energies, 2 runs (12 atoms, 24 k-points): 13 s (bands at 36 k-points) and 23 s (bands at 70 k-points) on 16 vCPUs (Intel Xeon).", "Our DFT code, r²SCAN+rVV10 single point with band energies (12 atoms, 24 k-points, bands at 19 k-points): 22 s on 4 vCPUs (Intel Xeon).", "Our DFT code, r²SCAN+rVV10+SOC single point with band energies (12 atoms, 18 k-points, bands at 15 k-points): 21 s on 16 vCPUs (Intel Xeon).", "Together these used 26 vCPU-minutes."]}}